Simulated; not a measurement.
{"formula": "Sr3Y2BiCu3FeO12", "space_group": "Amm2", "property": "magnetic ground state among collinear orders", "method": {"name": "r²SCAN+U (U = 3 eV on Cu and 2.5 eV on Fe)", "program": "dft", "known_error": "On oxides and halides with a U in our tests, it told rightly whether a magnet has a net moment or is an antiferromagnet in 158 of 184, missed measured ordered moments by 0.3 μB on average, and gave an order to 10 of 11 that really have none. Its competing phases and elements may have used any of our builds. Put on one zero, their energies agreed within 0.13 meV per atom in nine of ten, but about one magnetic run in fifty ended in another state."}, "notes": ["The moments are spins alone, and a site's is that within a sphere whose radius is about 0.4 of its atom's shortest bond.", "A label such as Cu1 counts that element's sites, in the structure's order.", "The values with spin–orbit coupling rest on a further run, with no atom moved and the spins started along c. All the others leave it out.", "In our tests on ten oxides and oxychlorides of divalent Cu, the gap in r²SCAN with a U missed measured ones by 0.4 eV on average, and was from 1.0 too narrow to 0.4 too wide.", "Where Cu is beyond divalent, the gap and the moments can be false: r²SCAN with a U gave both to LaCuO₃, whose films are paramagnetic metals (Wang et al., arXiv:2504.07369, 2025)."], "caution": "Some of these results are doubtful; see the notes after them.", "values": {"magnetic_order": "ferrimagnetic", "kind_of_order_is_decided_in_this_method": false, "net_moment_μB_per_formula_unit": 4.0, "magnetisation_T": 0.16, "site_moments_μB": {"Cu1": -0.61, "Cu2": -0.59, "Cu3": 0.61, "Fe": 3.71, "O1": 0.2, "O6": 0.04}, "with_spin_orbit": {"sizes_of_spin_moments_μB": {"Cu": 0.6, "Fe": 3.71, "O": {"from": 0.0, "to": 0.2}}, "net_spin_moment_μB_per_formula_unit": 4.0}, "without_it_on_the_same_k_points": {"sizes_of_spin_moments_μB": {"Cu": 0.6, "Fe": 3.71, "O": {"from": 0.0, "to": 0.2}}, "net_spin_moment_μB_per_formula_unit": 4.0}, "list_of_orders": [{"order": "the ground state's order (spins opposed in all of the Cu2–Cu3 pairs at 3.43 Å, all of the Cu1–Fe pairs at 3.69 Å, all of the Cu1–Cu3 pairs at 3.81 Å, all of the Cu2–Fe pairs at 3.82 Å and all of the Cu1–Fe pairs at 6.78 Å)", "energy_meV_per_magnetic_atom": -165}, {"order": "spins opposed in all of the Cu2–Cu3 pairs at 3.43 Å, all of the Cu1–Fe pairs at 3.69 Å, all of the Cu1–Cu3 pairs at 3.81 Å, all of the Cu2–Fe pairs at 3.82 Å and none of the Cu1–Fe pairs at 6.78 Å", "energy_meV_per_magnetic_atom": -165}, {"order": "spins opposed in none of the Cu2–Cu3 pairs at 3.43 Å, none of the Cu1–Fe pairs at 3.69 Å, all of the Cu1–Cu3 pairs at 3.81 Å, all of the Cu2–Fe pairs at 3.82 Å and none of the Cu1–Fe pairs at 6.78 Å", "energy_meV_per_magnetic_atom": -163}, {"order": "Cu opposed to Fe (spins opposed in none of the Cu2–Cu3 pairs at 3.43 Å, all of the Cu1–Fe pairs at 3.69 Å, none of the Cu1–Cu3 pairs at 3.81 Å, all of the Cu2–Fe pairs at 3.82 Å and all of the Cu1–Fe pairs at 6.78 Å)", "energy_meV_per_magnetic_atom": -98}, {"order": "parallel spins", "energy_meV_per_magnetic_atom": 0}]}, "structure": {"cell": {"a": 5.383, "b": 5.383, "c": 19.799}, "sites": [["Sr", "2a", 0, 0, 0], ["Sr", "2a", 0, 0, 0.3562], ["Sr", "2b", 0.5, 0, 0.5007], ["Y", "2a", 0, 0, 0.1804], ["Y", "2b", 0.5, 0, 0.6834], ["Bi", "2b", 0.5, 0, 0.8688], ["Cu", "2a", 0, 0, 0.7655], ["Cu", "2b", 0.5, 0, 0.0968], ["Cu", "2b", 0.5, 0, 0.2653], ["Fe", "2a", 0, 0, 0.5824], ["O", "2a", 0, 0, 0.487], ["O", "2a", 0, 0, 0.8782], ["O", "2b", 0.5, 0, 0.3783], ["O", "2b", 0.5, 0, 0.9744], ["O", "8f", 0.2478, 0.2479, 0.2494], ["O", "8f", 0.2484, 0.248, 0.6045]], "relaxed_in": "r²SCAN+U (U = 3 eV on Cu and 2.5 eV on Fe)", "starting_structure": "a calculated one from the Materials Project"}, "ground_state": {"method": "r²SCAN+U", "program": "dft", "energy_above_hull_meV_per_atom": 44}, "notes_on_the_results": {"notes": ["By their coarse meshes of k-points, the list's energies can be several meV off.", "The magnetic order is undecided, since the lowest states are too close to rank with confidence. One of them has opposed spins and no net moment, and the values are for another. Spins are opposed in all of the Cu2–Cu3 pairs at 3.34 Å and in all of the Cu1–Fe pairs at 3.62 Å. The pairs that O bridges at over 140° are Cu–O–Cu at 3.81 Å (161°), all opposed; and Cu–O–Fe at 3.82 Å (162°), all opposed.", "This is the lowest state found from 36 collinear starts. The list's distances and energies, per Cu or Fe atom, are from rougher runs with fewer k-points, on the structure relaxed from parallel spins. With the two compared states relaxed and with the full k-points, this state lies 174 meV per Cu or Fe atom below parallel spins. The list leaves out further states, from −163 up. In the list, the states at −98 and 0 are metals.", "The electrons with a U may settle in several states, and this is the lowest that a search found in this cell."]}}